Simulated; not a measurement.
{"material": "amorphous BLaO₃ on GaSb", "family": "amorphous insulators on silicon, germanium and other cubic channels", "design": {"channel": "GaSb", "host": "La", "guest": "B", "share": 0.5, "nitrogen": 0}, "what": "one cell of amorphous BLaO₃", "formula": "La21B21O63", "method": "Quenched from the melt with the learned potential PET-MAD, which also gave the vibrations, and relaxed with its cell in r²SCAN (our DFT code). The gap with vibrations is from one snapshot, so its difference from the gap at rest is noisy. A gap is at Γ. It passes over one filled level for every 20 anions, and up to as many empty ones that are spread over fewer than ten atoms. The optical permittivity is from r²SCAN in VASP.", "check_against_measurements": {"summary": "This method failed its check, against internal photoemission from one group on 12 channels and photoemission from seven groups on silicon. Between channels, a change in the insulator's conduction edge over the channel's valence edge was 0.68 eV off (root mean square), where 0.5 was allowed and predicting no change gives 0.70. A change of insulator was 0.69 eV off for electrons, against 0.64, and 0.87 for holes, against 0.92. Without silica, both were about twice as far off as predicting no change. Against internal photoemission, the conduction edges of insulators other than silica lay 0.5 eV too low on silicon, on average, and 0.5 eV too high on germanium. Barriers for holes were 0.7 eV too high on average, and Al₂O₃'s and HfO₂'s on silicon 0.9 to 2.3 eV too high. Nine of the alloy channels weren't compared, SiGe among them. The channel's gap, which the barrier for electrons subtracts, is unchecked, as are the density, the permittivity and the bonds.", "properties": {}}, "caveats": ["By our own rule, a cell is partly crystallised if its cations' strongest Bragg peak is over half a perfect crystal's. Glassy ones have 0.15 to 0.4 of it, and some lie between.", "The hybrid's gaps of these glasses can miss those of real films by about 2 eV either way. Silica's is 9.9 eV against a measured 8.9 (Afanas'ev and Stesmans, 2000)."], "quench_ps": 14.1, "partly_crystallised": false, "density_g_cm3": 4.774, "optical_permittivity_zz": 3.329, "gap_ev": {"r2scan": 4.638, "hse06": 5.782, "dielectric_dependent_pbe0": 6.991, "dielectric_dependent_pbe0_with_vibrations": 6.697}, "cations": {"B": {"anions_around": 3.0, "median_bond_angstrom": 1.376}, "La": {"anions_around": 7.857, "median_bond_angstrom": 2.53}}, "largest_force_left_ev_angstrom": 0.073, "structure_from_learned_potential": {"lattice_angstrom": [[11.308, 0.0, 0.0], [0.0, 11.308, 0.0], [0.0, 0.0, 11.308]], "sites_fractional": [["O", 0.9453, 0.4139, 0.7726], ["B", 0.2665, 0.2976, 0.9381], ["B", 0.5776, 0.4797, 0.7035], ["La", 0.6249, 0.5412, 0.9865], ["B", 0.5489, 0.4326, 0.2788], ["O", 0.1355, 0.5, 0.5394], ["O", 0.6896, 0.1612, 0.5405], ["B", 0.2939, 0.2494, 0.3836], ["O", 0.4047, 0.9027, 0.4412], ["O", 0.3115, 0.1161, 0.7731], ["B", 0.9042, 0.8682, 0.892], ["O", 0.835, 0.484, 0.4967], ["O", 0.8021, 0.618, 0.2754], ["B", 0.7559, 0.7945, 0.6123], ["O", 0.0628, 0.635, 0.0775], ["O", 0.9352, 0.2534, 0.5833], ["O", 0.0799, 0.4245, 0.1861], ["O", 0.5961, 0.8239, 0.4201], ["O", 0.8891, 0.7839, 0.8058], ["B", 0.8046, 0.1547, 0.9493], ["O", 0.7696, 0.1018, 0.2674], ["O", 0.8195, 0.2895, 0.1795], ["B", 0.1369, 0.982, 0.35], ["O", 0.815, 0.5461, 0.9431], ["O", 0.2421, 0.5871, 0.3314], ["O", 0.4576, 0.7815, 0.8403], ["O", 0.8583, 0.8615, 0.0035], ["La", 0.0996, 0.1133, 0.9154], ["O", 0.6857, 0.699, 0.6432], ["O", 0.3731, 0.6826, 0.5785], ["O", 0.0753, 0.1199, 0.663], ["La", 0.5049, 0.1613, 0.8805], ["La", 0.6796, 0.9241, 0.099], ["La", 0.7836, 0.2783, 0.7304], ["O", 0.9766, 0.9616, 0.8585], ["O", 0.2867, 0.2098, 0.0167], ["O", 0.8988, 0.2246, 0.9194], ["O", 0.522, 0.9572, 0.9472], ["La", 0.2923, 0.4848, 0.1771], ["O", 0.3986, 0.6032, 0.0328], ["B", 0.0498, 0.3208, 0.2415], ["La", 0.967, 0.4305, 0.991], ["O", 0.8032, 0.8287, 0.2436], ["O", 0.0789, 0.0259, 0.1036], ["O", 0.061, 0.2196, 0.1692], ["O", 0.5143, 0.0565, 0.607], ["La", 0.3066, 0.0718, 0.5569], ["B", 0.3472, 0.7084, 0.0213], ["O", 0.3022, 0.1358, 0.3426], ["La", 0.3524, 0.0411, 0.1589], ["La", 0.6714, 0.5898, 0.4443], ["B", 0.3834, 0.4349, 0.8011], ["O", 0.9217, 0.0517, 0.5313], ["O", 0.7215, 0.1248, 0.8688], ["La", 0.1119, 0.354, 0.6682], ["La", 0.512, 0.8401, 0.6347], ["O", 0.7167, 0.9069, 0.6289], ["B", 0.2921, 0.9971, 0.8022], ["O", 0.5218, 0.1801, 0.1084], ["O", 0.2048, 0.9195, 0.2696], ["La", 0.8073, 0.2887, 0.3995], ["La", 0.2318, 0.7651, 0.4348], ["O", 0.545, 0.4825, 0.5903], ["O", 0.5154, 0.9405, 0.2605], ["O", 0.0105, 0.3211, 0.353], ["La", 0.8657, 0.5942, 0.7324], ["B", 0.5912, 0.1505, 0.611], ["O", 0.5278, 0.3923, 0.1614], ["O", 0.2742, 0.271, 0.5048], ["B", 0.4601, 0.8535, 0.9356], ["O", 0.0481, 0.0581, 0.3082], ["O", 0.1257, 0.7449, 0.6218], ["B", 0.9792, 0.1405, 0.5884], ["B", 0.7951, 0.1746, 0.1723], ["La", 0.2606, 0.6867, 0.7506], ["B", 0.5033, 0.8881, 0.3701], ["B", 0.0607, 0.1013, 0.1941], ["B", 0.5581, 0.2929, 0.0891], ["O", 0.296, 0.9153, 0.7102], ["O", 0.2296, 0.7211, 0.9851], ["O", 0.7922, 0.1111, 0.0642], ["La", 0.3475, 0.4828, 0.4927], ["B", 0.7601, 0.7125, 0.2147], ["O", 0.6352, 0.3901, 0.3477], ["O", 0.1567, 0.3265, 0.8975], ["La", 0.0091, 0.5472, 0.3804], ["O", 0.494, 0.4886, 0.7996], ["O", 0.4836, 0.5273, 0.3142], ["O", 0.3015, 0.4597, 0.7204], ["O", 0.1461, 0.9623, 0.4681], ["B", 0.1268, 0.6462, 0.978], ["O", 0.6103, 0.3257, 0.9848], ["O", 0.4073, 0.8146, 0.0425], ["O", 0.6753, 0.7077, 0.1273], ["O", 0.6897, 0.4701, 0.7477], ["La", 0.0071, 0.8975, 0.6519], ["O", 0.5734, 0.2358, 0.6985], ["O", 0.0418, 0.744, 0.3413], ["La", 0.7674, 0.961, 0.4258], ["La", 0.0131, 0.8227, 0.1666], ["O", 0.0999, 0.5939, 0.8745], ["O", 0.8564, 0.7742, 0.547], ["O", 0.3157, 0.3439, 0.3151], ["O", 0.2595, 0.9708, 0.9139], ["O", 0.3687, 0.3562, 0.8948]]}, "structure_after_r2scan": {"lattice_angstrom": [[11.099, -0.158, 0.182], [-0.158, 11.93, -0.555], [0.182, -0.555, 10.937]], "sites_fractional": [["O", 0.9269, 0.4215, 0.7996], ["B", 0.2525, 0.2823, 0.9446], ["B", 0.5709, 0.5, 0.7506], ["La", 0.6266, 0.5478, 0.0419], ["B", 0.556, 0.4308, 0.2997], ["O", 0.1383, 0.5329, 0.6064], ["O", 0.6989, 0.1893, 0.5366], ["B", 0.2915, 0.2692, 0.4017], ["O", 0.4021, 0.9413, 0.3672], ["O", 0.3257, 0.0764, 0.7661], ["B", 0.927, 0.8505, 0.8616], ["O", 0.8534, 0.4755, 0.4904], ["O", 0.7391, 0.6396, 0.2692], ["B", 0.7755, 0.7772, 0.6026], ["O", 0.1149, 0.57, 0.0894], ["O", 0.9363, 0.2562, 0.6022], ["O", 0.1145, 0.3545, 0.1635], ["O", 0.5775, 0.8419, 0.4129], ["O", 0.9929, 0.7767, 0.7817], ["B", 0.7882, 0.1578, 0.9222], ["O", 0.7903, 0.115, 0.248], ["O", 0.8386, 0.2906, 0.1638], ["B", 0.1299, 0.9765, 0.3271], ["O", 0.8299, 0.5496, 0.0091], ["O", 0.2376, 0.5848, 0.3656], ["O", 0.4287, 0.817, 0.8345], ["O", 0.8618, 0.8029, 0.9539], ["La", 0.0761, 0.0962, 0.9072], ["O", 0.6861, 0.7144, 0.6569], ["O", 0.3827, 0.6961, 0.577], ["O", 0.0681, 0.1222, 0.6744], ["La", 0.4912, 0.1603, 0.885], ["La", 0.7242, 0.9285, 0.0759], ["La", 0.7637, 0.3048, 0.738], ["O", 0.9232, 0.9601, 0.8372], ["O", 0.278, 0.1862, 0.9925], ["O", 0.8912, 0.2184, 0.8997], ["O", 0.5054, 0.9726, 0.9728], ["La", 0.2885, 0.4787, 0.1935], ["O", 0.3949, 0.6281, 0.0838], ["B", 0.0741, 0.2681, 0.2286], ["La", 0.9624, 0.4039, 0.0208], ["O", 0.8086, 0.8325, 0.2398], ["O", 0.9785, 0.9865, 0.0848], ["O", 0.0618, 0.1611, 0.1549], ["O", 0.5461, 0.0494, 0.5608], ["La", 0.3253, 0.0883, 0.5396], ["B", 0.3434, 0.7162, 0.0441], ["O", 0.3099, 0.162, 0.3452], ["La", 0.3866, 0.0431, 0.1813], ["La", 0.6859, 0.5755, 0.4669], ["B", 0.3746, 0.4372, 0.8404], ["O", 0.917, 0.0644, 0.5287], ["O", 0.7059, 0.1331, 0.8352], ["La", 0.1066, 0.3658, 0.6928], ["La", 0.5223, 0.8412, 0.6358], ["O", 0.7635, 0.8905, 0.5994], ["B", 0.2756, 0.9705, 0.744], ["O", 0.5118, 0.2019, 0.1121], ["O", 0.1989, 0.9336, 0.2273], ["La", 0.8355, 0.2944, 0.3983], ["La", 0.2678, 0.7813, 0.4111], ["O", 0.5449, 0.4964, 0.6324], ["O", 0.5802, 0.9667, 0.2533], ["O", 0.0394, 0.2801, 0.3466], ["La", 0.8751, 0.608, 0.8149], ["B", 0.5937, 0.1559, 0.5953], ["O", 0.5292, 0.402, 0.174], ["O", 0.2643, 0.2816, 0.5276], ["B", 0.4438, 0.8712, 0.9466], ["O", 0.0186, 0.0187, 0.2976], ["O", 0.1271, 0.7568, 0.5654], ["B", 0.9749, 0.147, 0.6003], ["B", 0.7995, 0.1823, 0.1536], ["La", 0.2167, 0.7161, 0.7393], ["B", 0.5199, 0.9109, 0.3438], ["B", 0.0155, 0.0567, 0.1812], ["B", 0.5575, 0.3045, 0.0917], ["O", 0.3119, 0.9104, 0.6348], ["O", 0.2295, 0.7091, 0.9893], ["O", 0.7639, 0.1262, 0.04], ["La", 0.3502, 0.4975, 0.5256], ["B", 0.7331, 0.7352, 0.2135], ["O", 0.6453, 0.384, 0.3547], ["O", 0.1426, 0.3015, 0.8985], ["La", 0.0282, 0.5974, 0.4521], ["O", 0.4856, 0.4943, 0.8512], ["O", 0.4983, 0.5235, 0.3522], ["O", 0.303, 0.4514, 0.75], ["O", 0.1579, 0.9697, 0.4459], ["B", 0.1455, 0.6143, 0.9841], ["O", 0.6142, 0.3294, 0.9852], ["O", 0.3952, 0.8255, 0.0523], ["O", 0.6585, 0.7414, 0.1147], ["O", 0.6857, 0.502, 0.7945], ["La", 0.0034, 0.9079, 0.6171], ["O", 0.5421, 0.2263, 0.6876], ["O", 0.0669, 0.7465, 0.3211], ["La", 0.7473, 0.994, 0.421], ["La", 0.0169, 0.7947, 0.1525], ["O", 0.0935, 0.5887, 0.8758], ["O", 0.8717, 0.7237, 0.545], ["O", 0.3192, 0.3608, 0.3437], ["O", 0.1822, 0.9297, 0.8116], ["O", 0.3505, 0.3624, 0.9323]]}, "run_times": ["r²SCAN and HSE06 on the channel's crystal in our DFT code (8 atoms): 64 s on 16 vCPUs (AMD EPYC).", "melt, quench and vibrations of the glass with PET-MAD, 6 runs (105 atoms): 2,543 to 3,599 s each on 4 vCPUs (AMD EPYC).", "r²SCAN relaxation of the glass in our DFT code, 6 runs (105 atoms): 509 to 1,582 s each on 16 vCPUs (AMD EPYC, Intel Xeon).", "levels of the glass in our DFT code, once with HSE06 and twice with dielectric-dependent PBE0, 6 runs (105 atoms): 310 to 677 s each on 16 vCPUs (AMD EPYC, Intel Xeon).", "melt and quench of the insulator on the channel with PET-MAD, 10 runs (260 atoms): 975 to 1,771 s each on 16 vCPUs (AMD EPYC).", "r²SCAN relaxation of the stack in our DFT code, 10 runs (260 atoms): 369 to 1,044 s each on 16 vCPUs (AMD EPYC, Intel Xeon)."]}